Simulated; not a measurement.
{"formula": "NaLiHfBr6", "space_group": "P-31c", "property": "effective masses", "method": {"name": "r²SCAN+rVV10 without spin–orbit coupling or phonons, as the bare bands' conductivity masses, averaged over each edge's carriers at 300 K", "program": "The DFT code and BoltzTraP2 26.3.1"}, "notes": ["A carrier's mass is the harmonic mean over directions.", "The distance to the next band is the least at one k-point, among the states within 0.1 eV of the edge.", "Coordinates of k are in the reciprocal axes of the conventional cell.", "The remaining notes are on the crystal's structure and ground state.", "The gap of a halide in r²SCAN+rVV10 is typically 25 to 35% too narrow, by our tests.", "With spin–orbit coupling a gap in r²SCAN+rVV10 is usually too narrow, so it needn't be nearer the real one than the gap without."], "caution": "Some of these results are doubtful; see the notes after them.", "structure": {"cell": {"a": 6.779, "c": 12.695}, "sites": [["Na", "2b", 0, 0, 0], ["Li", "2c", "1/3", "2/3", 0.25], ["Hf", "2d", "2/3", "1/3", 0.25], ["Br", "12i", 0.0102, 0.3609, 0.6315]], "relaxed_in": "r²SCAN+rVV10", "starting_structure": "a calculated one from the Alexandria database"}, "values": {"electron_mass_mₑ": 4.1, "electron_masses_by_direction_mₑ": {"in the ab plane": 3.1, "along c": 11}, "electron_density_of_states_mass_mₑ": 10, "effective_density_of_conduction_states_at_300_K_per_cm3": 8.2e+20, "conduction_bottom_at": "M", "distance_to_the_next_conduction_band_eV": 0.0, "hole_mass_mₑ": 2.7, "hole_masses_by_direction_mₑ": {"in the ab plane": 12, "along c": 1.1}, "hole_density_of_states_mass_mₑ": 6.6, "effective_density_of_valence_states_at_300_K_per_cm3": 4.3e+20, "valence_top_at": "near k = (0.16, 0, 0)", "distance_to_the_next_valence_band_eV": 0.0}, "ground_state": {"method": "r²SCAN+rVV10", "program": "dft", "energy_above_hull_meV_per_atom": 8, "magnetic_order": "none"}, "notes_on_the_results": {"notes": ["With spin–orbit coupling the valence top is at Γ, so the holes' masses may differ from these."], "on_the_method": {"known_error": "We have no test on bands as narrow as its electrons', whose masses depend strongly on the functional, and whose real carriers often hop as small polarons, while in our tests the holes' masses of nine semiconductors were 13% off HSE06's."}}, "run_times": {"this_property": ["r²SCAN+rVV10 single point with band energies, 5 runs (18 atoms, 32 k-points): from 12 s (bands at 143 k-points) to 42 s (bands at 320 k-points) on 16 vCPUs, summing to 2.3 min.", "r²SCAN+rVV10 single point with band energies (18 atoms, 32 k-points, bands at 2 k-points): 36 s on 4 vCPUs (Intel Xeon).", "BoltzTraP2, band interpolation and Boltzmann transport (18 atoms, 15 bands, 384 irreducible k-points): 6 s on 4 vCPUs (Intel Xeon).", "Together these used 40 vCPU-minutes."]}}